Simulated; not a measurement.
{"material": "amorphous P₀.₉Sc₀.₁O₂.₄ on 4H-SiC", "family": "amorphous insulators on GaN and silicon carbide", "design": {"channel": "4H-SiC", "host": "P", "guest": "Sc", "share": 0.1, "nitrogen": 0}, "what": "one cell of amorphous P₀.₉Sc₀.₁O₂.₄", "formula": "Sc3O77P29", "method": "Quenched from the melt with the learned potential PET-MAD, which also gave the vibrations, and relaxed with its cell in r²SCAN (our DFT code). The gap with vibrations is from one snapshot, so its difference from the gap at rest is noisy. A gap is at Γ. It passes over one filled level for every 20 anions, and up to as many empty ones that are spread over fewer than ten atoms. The optical permittivity is from r²SCAN in VASP.", "check_against_measurements": {"summary": "Barriers for holes were compared with 18 photoemission values from three groups, mostly of simple oxides on GaN. A change of insulator within one group's values was 0.63 eV off, against 1.03 eV for predicting no change, but among the metal oxides alone it was hardly better than predicting no change. Barriers for electrons failed the same check (1.6 eV off, no better than no change), and oxynitrides, the interface's own dipole and the other properties are unchecked.", "properties": {"barrier for holes": {"bar": "missed, with an error in a change of 0.63 eV, where 0.5 was allowed and predicting no change gives 1.03", "least_change_taken_as_resolved": "0.65 eV"}}, "failed": {"barrier for electrons": "an error in a change of 1.63 eV, against a bar of 0.50 and 1.60 for predicting no change"}}, "known_limit": "Against 12 measured cases on GaN and SiC, ten of this method's conduction edges were within about 0.8 eV, as often high as low. MgO's was about 3 eV too low, and that of an oxide of Al and Ti 1.5 eV too high. So a change in the barrier for electrons between insulators was no better than predicting none.", "caveats": ["By our own rule, a cell is partly crystallised if its cations' strongest Bragg peak is over half a perfect crystal's. Glassy ones have 0.15 to 0.4 of it, and some lie between.", "The hybrid's gaps of these glasses can miss those of real films by about 2 eV either way. Silica's is 9.9 eV against a measured 8.9 (Afanas'ev and Stesmans, 2000), and MgO's barriers on GaN are 2.3 eV for holes and 0.1 for electrons, against a measured 1.2 and 2.8 (Supardan and colleagues, 2019)."], "quench_ps": 14.4, "partly_crystallised": false, "density_g_cm3": 2.042, "optical_permittivity_zz": 2.028, "gap_ev": {"r2scan": 5.459, "hse06": 6.78, "dielectric_dependent_pbe0": 10.136, "dielectric_dependent_pbe0_with_vibrations": 9.485}, "cations": {"P": {"anions_around": 4.0, "median_bond_angstrom": 1.574}, "Sc": {"anions_around": 6.333, "median_bond_angstrom": 2.111}}, "largest_force_left_ev_angstrom": 0.243, "structure_from_learned_potential": {"lattice_angstrom": [[12.648, 0.0, 0.0], [0.0, 12.648, 0.0], [0.0, 0.0, 12.648]], "sites_fractional": [["P", 0.3478, 0.5191, 0.0931], ["O", 0.4472, 0.4575, 0.0754], ["P", 0.357, 0.9158, 0.5768], ["O", 0.2647, 0.6619, 0.5887], ["O", 0.9557, 0.8377, 0.0734], ["O", 0.2398, 0.3381, 0.3082], ["O", 0.895, 0.661, 0.1486], ["O", 0.9322, 0.4013, 0.2373], ["O", 0.7658, 0.6253, 0.2923], ["P", 0.5476, 0.8941, 0.1409], ["O", 0.5631, 0.356, 0.7223], ["O", 0.4855, 0.7894, 0.1693], ["O", 0.4358, 0.9914, 0.5445], ["O", 0.2657, 0.5109, 0.0102], ["P", 0.7906, 0.1571, 0.2857], ["P", 0.3607, 0.7318, 0.5528], ["O", 0.3045, 0.5085, 0.3983], ["O", 0.7129, 0.4465, 0.9665], ["P", 0.9399, 0.462, 0.3473], ["P", 0.959, 0.3432, 0.7941], ["O", 0.2723, 0.3434, 0.842], ["O", 0.0941, 0.6888, 0.1383], ["O", 0.4794, 0.451, 0.5587], ["O", 0.6818, 0.08, 0.5531], ["O", 0.7124, 0.8928, 0.618], ["O", 0.2042, 0.4417, 0.6815], ["O", 0.0889, 0.0607, 0.9379], ["P", 0.7491, 0.9643, 0.5366], ["O", 0.674, 0.9204, 0.42], ["O", 0.0536, 0.9559, 0.6395], ["O", 0.9728, 0.2391, 0.1334], ["O", 0.045, 0.3272, 0.8768], ["O", 0.6915, 0.4547, 0.2234], ["O", 0.0968, 0.6075, 0.6741], ["P", 0.643, 0.9949, 0.3331], ["Sc", 0.6093, 0.4554, 0.0836], ["Sc", 0.1643, 0.3921, 0.9596], ["O", 0.3159, 0.0871, 0.0463], ["O", 0.3947, 0.8106, 0.6453], ["O", 0.6371, 0.5243, 0.4047], ["O", 0.581, 0.62, 0.1125], ["P", 0.0118, 0.1533, 0.2182], ["O", 0.2554, 0.9585, 0.6292], ["P", 0.2101, 0.2174, 0.321], ["O", 0.0067, 0.4431, 0.718], ["O", 0.2235, 0.2663, 0.0537], ["O", 0.8695, 0.4125, 0.8545], ["O", 0.4444, 0.6658, 0.5076], ["O", 0.9731, 0.6958, 0.9665], ["P", 0.4902, 0.6645, 0.1739], ["P", 0.4218, 0.0319, 0.9995], ["O", 0.4081, 0.2455, 0.1218], ["O", 0.8224, 0.8284, 0.9091], ["P", 0.7199, 0.5116, 0.3228], ["P", 0.1431, 0.7022, 0.606], ["O", 0.6421, 0.8879, 0.0777], ["O", 0.9142, 0.1359, 0.2954], ["P", 0.9662, 0.3631, 0.1247], ["Sc", 0.4761, 0.5277, 0.4204], ["O", 0.136, 0.5219, 0.8516], ["P", 0.9952, 0.7179, 0.0891], ["O", 0.0678, 0.4117, 0.0927], ["O", 0.4084, 0.976, 0.9016], ["P", 0.5291, 0.2016, 0.0982], ["O", 0.5023, 0.1277, 0.9964], ["O", 0.0849, 0.724, 0.5108], ["O", 0.8747, 0.3932, 0.0532], ["O", 0.5869, 0.093, 0.3822], ["P", 0.1484, 0.9197, 0.6908], ["P", 0.4742, 0.3974, 0.6639], ["O", 0.8507, 0.9908, 0.4897], ["O", 0.4796, 0.631, 0.2866], ["P", 0.6515, 0.1631, 0.4699], ["O", 0.1628, 0.7905, 0.6905], ["O", 0.2365, 0.1671, 0.4196], ["O", 0.2628, 0.1607, 0.2202], ["P", 0.7984, 0.3644, 0.9471], ["P", 0.9295, 0.8193, 0.9468], ["O", 0.957, 0.5821, 0.3188], ["P", 0.3042, 0.3912, 0.7403], ["P", 0.3228, 0.4324, 0.3098], ["P", 0.8807, 0.6733, 0.2729], ["O", 0.4372, 0.3998, 0.3115], ["O", 0.0582, 0.0596, 0.1735], ["O", 0.7415, 0.0392, 0.271], ["O", 0.7653, 0.2328, 0.2038], ["P", 0.2984, 0.1938, 0.1055], ["O", 0.8185, 0.4569, 0.3807], ["O", 0.4514, 0.9633, 0.1019], ["P", 0.1094, 0.5039, 0.7393], ["O", 0.3952, 0.476, 0.7418], ["O", 0.5641, 0.1349, 0.1849], ["O", 0.5961, 0.2583, 0.4991], ["O", 0.1862, 0.8865, 0.9954], ["P", 0.1221, 0.9509, 0.9232], ["O", 0.1811, 0.9447, 0.8044], ["O", 0.0881, 0.2238, 0.2909], ["O", 0.3176, 0.8293, 0.4853], ["O", 0.8974, 0.777, 0.3167], ["O", 0.5858, 0.2979, 0.063], ["O", 0.0172, 0.8778, 0.885], ["O", 0.5639, 0.9372, 0.2605], ["O", 0.3809, 0.6388, 0.1135], ["O", 0.7587, 0.1874, 0.402], ["O", 0.3649, 0.3184, 0.6604], ["O", 0.2911, 0.4843, 0.2], ["O", 0.7815, 0.2514, 0.9417], ["O", 0.9214, 0.2615, 0.7242], ["O", 0.0148, 0.4188, 0.4215]]}, "structure_after_r2scan": {"lattice_angstrom": [[12.35, -1.455, 0.514], [-1.455, 12.477, -0.846], [0.514, -0.846, 12.19]], "sites_fractional": [["P", 0.3712, 0.4691, 0.0744], ["O", 0.4728, 0.423, 0.0595], ["P", 0.212, 0.9005, 0.4909], ["O", 0.2427, 0.6811, 0.6031], ["O", 0.0575, 0.8952, 0.1107], ["O", 0.2733, 0.3453, 0.3501], ["O", 0.0158, 0.6983, 0.155], ["O", 0.9677, 0.4579, 0.1996], ["O", 0.8661, 0.6966, 0.3043], ["P", 0.5573, 0.9119, 0.115], ["O", 0.5895, 0.402, 0.606], ["O", 0.5275, 0.7835, 0.0909], ["O", 0.2484, 0.9913, 0.4272], ["O", 0.2912, 0.4303, 0.988], ["P", 0.7764, 0.1837, 0.3876], ["P", 0.3066, 0.7672, 0.5249], ["O", 0.319, 0.554, 0.3872], ["O", 0.7189, 0.3995, 0.9563], ["P", 0.9627, 0.4973, 0.3307], ["P", 0.9516, 0.2843, 0.7595], ["O", 0.2695, 0.3068, 0.7753], ["O", 0.2015, 0.7648, 0.0521], ["O", 0.4903, 0.5443, 0.5482], ["O", 0.6659, 0.9571, 0.5734], ["O", 0.628, 0.7574, 0.5026], ["O", 0.2359, 0.4631, 0.6837], ["O", 0.1432, 0.1257, 0.8974], ["P", 0.711, 0.8613, 0.4882], ["O", 0.6776, 0.8929, 0.3657], ["O", 0.9228, 0.8207, 0.6816], ["O", 0.9142, 0.2533, 0.1888], ["O", 0.0253, 0.2541, 0.8356], ["O", 0.7697, 0.532, 0.1796], ["O", 0.1174, 0.594, 0.7472], ["P", 0.6247, 0.9826, 0.3381], ["Sc", 0.6372, 0.4598, 0.0873], ["Sc", 0.1653, 0.2932, 0.925], ["O", 0.3231, 0.063, 0.0864], ["O", 0.2981, 0.8872, 0.5824], ["O", 0.6734, 0.5937, 0.361], ["O", 0.6153, 0.6221, 0.095], ["P", 0.9737, 0.1798, 0.2491], ["O", 0.0967, 0.8873, 0.5573], ["P", 0.1842, 0.2346, 0.3457], ["O", 0.0311, 0.3926, 0.7026], ["O", 0.2438, 0.2311, 0.0716], ["O", 0.8738, 0.355, 0.8373], ["O", 0.4174, 0.7513, 0.4901], ["O", 0.0066, 0.7604, 0.9712], ["P", 0.521, 0.672, 0.1416], ["P", 0.4334, 0.037, 0.0165], ["O", 0.4124, 0.249, 0.1793], ["O", 0.8463, 0.8528, 0.0632], ["P", 0.7768, 0.5811, 0.2979], ["P", 0.1143, 0.6621, 0.6487], ["O", 0.6626, 0.9713, 0.0729], ["O", 0.9012, 0.175, 0.3634], ["P", 0.9604, 0.3505, 0.1166], ["Sc", 0.5155, 0.6292, 0.4161], ["O", 0.1386, 0.4628, 0.8769], ["P", 0.0892, 0.7786, 0.0698], ["O", 0.069, 0.3406, 0.0632], ["O", 0.4288, 0.0066, 0.8992], ["P", 0.5324, 0.2159, 0.1746], ["O", 0.5247, 0.1419, 0.0542], ["O", 0.0345, 0.6158, 0.5666], ["O", 0.8716, 0.3567, 0.0427], ["O", 0.5633, 0.0275, 0.4447], ["P", 0.0406, 0.863, 0.6775], ["P", 0.4943, 0.4496, 0.6082], ["O", 0.8299, 0.8762, 0.4848], ["O", 0.5066, 0.6931, 0.2646], ["P", 0.6357, 0.0669, 0.5574], ["O", 0.1094, 0.7786, 0.7122], ["O", 0.1487, 0.1932, 0.4499], ["O", 0.2325, 0.1509, 0.2539], ["P", 0.7894, 0.3145, 0.9361], ["P", 0.9607, 0.8723, 0.0221], ["O", 0.0302, 0.6204, 0.3274], ["P", 0.3212, 0.391, 0.7027], ["P", 0.3467, 0.459, 0.3133], ["P", 0.9967, 0.7221, 0.285], ["O", 0.4687, 0.4639, 0.3096], ["O", 0.979, 0.0746, 0.1874], ["O", 0.7171, 0.0785, 0.3012], ["O", 0.7493, 0.286, 0.3751], ["P", 0.2994, 0.1769, 0.1406], ["O", 0.8399, 0.5105, 0.3589], ["O", 0.4487, 0.9417, 0.0853], ["P", 0.1274, 0.474, 0.7613], ["O", 0.4326, 0.4745, 0.7355], ["O", 0.5346, 0.1494, 0.2625], ["O", 0.5798, 0.1224, 0.6473], ["O", 0.1945, 0.9386, 0.9055], ["P", 0.12, 0.0034, 0.879], ["O", 0.09, 0.9728, 0.7492], ["O", 0.0874, 0.2601, 0.281], ["O", 0.2238, 0.776, 0.4349], ["O", 0.0556, 0.8278, 0.3351], ["O", 0.6156, 0.32, 0.1593], ["O", 0.996, 0.9585, 0.9379], ["O", 0.5411, 0.9308, 0.2509], ["O", 0.4096, 0.6012, 0.0886], ["O", 0.7475, 0.136, 0.5016], ["O", 0.3721, 0.3557, 0.5851], ["O", 0.3058, 0.4483, 0.1911], ["O", 0.7453, 0.197, 0.9311], ["O", 0.8952, 0.2073, 0.6726], ["O", 0.003, 0.4299, 0.396]]}, "run_times": ["r²SCAN and HSE06 on the channel's crystal in our DFT code (8 atoms): 8 s on 16 vCPUs (Intel Xeon).", "melt, quench and vibrations of the glass with PET-MAD, 6 runs (109 atoms): 1,900 to 3,343 s each on 4 vCPUs (AMD EPYC).", "r²SCAN relaxation of the glass in our DFT code, 5 runs (109 atoms): 352 to 1,828 s each on 16 vCPUs (AMD EPYC, Intel Xeon).", "levels of the glass in our DFT code, once with HSE06 and twice with dielectric-dependent PBE0, 5 runs (109 atoms): 217 to 313 s each on 16 vCPUs (AMD EPYC).", "r²SCAN relaxation of the glass in our DFT code, with no result: 1,020 s on 16 vCPUs (AMD EPYC).", "melt and quench of the insulator on the channel with PET-MAD, 10 runs (282 atoms): 973 to 2,030 s each on 16 vCPUs (AMD EPYC, Intel Xeon).", "r²SCAN relaxation of the stack in our DFT code, 10 runs (378 atoms): 335 to 942 s each on 16 vCPUs (AMD EPYC, Intel Xeon)."]}